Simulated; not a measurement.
{"formula": "La5Ga3", "space_group": "I4/mcm", "property": "magnetic ground state among collinear orders", "method": {"name": "r²SCAN", "program": "dft", "known_error": "On metals with no moment on V to Ni or in an f shell in our tests, it told rightly whether a magnet has a net moment or is an antiferromagnet in 4 of 7, gave moments to 7 of 18 that have no magnetic order, and made weak magnets' moments several times too large. Its competing phases and elements may have used any of our builds. Put on one zero, their energies agreed within 0.13 meV per atom in nine of ten, but about one magnetic run in fifty ended in another state."}, "notes": ["The moments are spins alone, and a site's is that within a sphere whose radius is about 0.4 of its atom's shortest bond.", "A label such as La1 counts that element's sites, in the structure's order.", "The polarisation is averaged over about 0.1 eV."], "caution": "Some of these results are doubtful; see the notes after them.", "structure": {"cell": {"a": 12.268, "c": 6.316}, "sites": [["La", "4b", 0, 0.5, 0.25], ["La", "16k", 0.0903, 0.2135, 0], ["Ga", "4a", 0, 0, 0.25], ["Ga", "8h", 0.158, 0.658, 0]], "relaxed_in": "r²SCAN", "starting_structure": "a calculated one from the Alexandria database"}, "values": {"magnetic_order": "ferromagnetic", "kind_of_order_is_decided_in_this_method": true, "net_moment_μB_per_formula_unit": 0.37, "magnetisation_T": 0.018, "site_moments_μB": {"La1": 0.11}, "spin_polarisation_at_fermi_level_percent": 18, "list_of_orders": [{"order": "parallel spins", "energy_meV_per_magnetic_atom": 0}, {"order": "no moments", "energy_meV_per_magnetic_atom": 2.9}]}, "ground_state": {"method": "r²SCAN", "program": "dft", "energy_above_hull_meV_per_atom": 27}, "notes_on_the_results": {"notes": ["By their coarse meshes of k-points, the list's energies can be several meV off.", "The crystal lies 27 meV per atom above another structure of this formula, a measured one (COD 1528254) in space group P4/ncc.", "DFT often gives a metal weak moments that the real one lacks, so this one's may not be real.", "This is the lowest state found from six collinear starts. The list's distances and energies, per magnetic atom, are from rougher runs with fewer k-points, on the structure relaxed from parallel spins. With the full k-points, and relaxed only where that promised a gain, the best other state lies 4.8 meV per magnetic atom higher. The atoms that count as magnetic here are 1/5 of the La."]}}